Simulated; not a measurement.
{"formula": "Ca4NiO6", "space_group": "R-3c", "property": "point defect", "of": {"defect": "Cl on O's site"}, "method": {"name": "r²SCAN supercell at one k-point, searched from several starting structures in PBEsol, relaxed in VASP, given its energies by single points in our DFT code, corrected for its size, and set against HSE06's band edges", "program": "VASP 6.6.1 for the supercells' structures, with our DFT code for their energies, our DFT code for the band edges and the permittivity, and pydefect 0.10.1 for the correction", "known_error": "Twenty donors' levels were 0.15 eV from measured ones on average, but the seven deeper than 0.1 eV were 0.4 off and the worst 1.4; formation energies were 0.5 eV off for Schottky and Frenkel pairs, nearly all in halides, and a like calculation of neutral oxygen vacancies was 0.8 eV off. All those tests but the oxygen vacancies' had VASP's energies for the supercells, and not our DFT code's. The cells weren't relaxed again in our DFT code, which would usually change the energies only slightly. A capture's relaxation and emission peak are more sensitive to that."}, "notes": ["Charges from +1 to −1 were calculated, in a supercell of 88 atoms whose images lie 11.1 Å apart. There, at one mean-value k-point, away from Γ, VASP relaxed ten defect structures with PBEsol, and then, with r²SCAN, the best at each charge that the defect held. A relaxation stops, often at its first step in the second functional, once it is predicted to gain under 4 meV more in the first or 8 meV in the second, and that gain is counted. One that runs out of steps may have up to 50 meV left. The size correction (after Kumagai and Oba) uses a static permittivity of 15.2 to 16.2 by axis.", "The remaining notes are on the crystal's structure and ground state.", "The gap in r²SCAN is typically 20 to 30% too narrow, by our tests."], "caution": "Some of these results are doubtful; see the notes after them.", "values": {"host_band_gap_eV": 3.04, "stable_charges": [1, 0], "further_charges_may_be_stable": true, "transition_levels": [{"charges": "+1/0", "above_valence_band_eV": 1.72, "below_conduction_band_eV": 1.32}], "formation_energy_with_fermi_level_at_valence_band_top_eV": {"+1": 0.63, "0": 2.34, "-1": 6.36}, "formation_energy_with_fermi_level_in_mid_gap_eV": 2.15, "growth_for_these_energies": {"chemical_potentials_from_elements_at_0_K_eV": {"Cl": -1.31, "O": -0.75}, "in_equilibrium_with": ["solid CaO from the Materials Project", "solid Ca₄OCl₆ from the Materials Project", "solid Ca₃Ni₂O₆ (structure by analogy)"]}, "unpaired_electrons": {"+1": 0, "0": 1}, "capture_of_a_carrier": {"charge_before": 0, "captures": "hole", "zero_phonon_line_eV": 1.71, "relaxation_energy_eV": 0.72, "mean_phonon_energy_meV": 52, "huang_rhys_factor": 13.7, "classical_barrier_to_nonradiative_capture_eV": 0.35, "emission_peak_if_radiative_eV": 1.0, "emission_width_at_300_K_eV": 0.52}}, "structure": {"cell": {"a": 9.093, "c": 11.075}, "sites": [["Ca", "6a", 0, 0, 0.25], ["Ca", "18e", 0.3714, 0, 0.25], ["Ni", "6b", 0, 0, 0], ["O", "36f", 0.0296, 0.1846, 0.4006]], "relaxed_in": "r²SCAN", "starting_structure": "a guess, made by putting other elements into another crystal's structure, and relaxing or resizing it with learned potentials"}, "ground_state": {"method": "r²SCAN", "program": "our DFT code", "energy_above_hull_meV_per_atom": 0, "magnetic_order": "none"}, "notes_on_the_results": {"notes": ["Aligned by the mean electrostatic potential, HSE06's valence-band top lies 0.81 eV below r²SCAN's, and its conduction-band bottom 0.51 eV above r²SCAN's, whose gap is 1.72 eV with the supercell's settings. Unless it is said below, a deep level stays put while those edges move, so its depth changes by that edge's shift.", "The formation energies and levels are from single points in our DFT code with r²SCAN, at the same k-point, on the structures that VASP relaxed: the perfect cell's and the defect's at charges of +1, 0 and −1. The elements' energies are our DFT code's too, as the chemical potentials are. The structures, the spins, the orbitals that decide which states count and the relaxation that follows a capture are VASP's. So are r²SCAN's own gap and band edges above, and the energy by which the perfect crystal traps a carrier, which therefore compares only roughly with the energies here.", "At a charge of +1, it has 1 Ni at 2.26 Å and 5 Ca at 2.55 to 2.81 Å, where O had 1 Ni at 1.91 Å and 5 Ca at 2.28 to 2.57 Å, and lies 0.3 Å off the site. At a charge of 0, with one unpaired electron and 73% of the atoms' spin on one Ni, it has 1 Ni at 2.38 Å, 5 Ca at 2.53 to 2.82 Å and 2 O at 2.72 to 2.75 Å, where O had 1 Ni at 1.91 Å, 5 Ca at 2.28 to 2.57 Å and 1 O at 2.83 Å, and lies 0.4 Å off the site.", "By these energies the crystal can't form from O₂ at 1000 K and 1 bar (−1.10 eV for O), so the growth that needs the least of that gas is taken, whether or not it is the best.", "At a charge of 0 the defect can capture a hole from the valence-band top, which frees 1.71 eV. The atoms then move, by 1.5 amu^½ Å in mass-weighted distance, and give 0.72 eV to phonons, so the emission peaks at 1.00 eV. Of that relaxation, 0.23 eV is the correction for the cell's size, mostly for the ions' polarisation beyond it. The motion and its forces are only those within the cell. By the forces that set off that motion, the phonons' mean energy is 52 meV, and so the Huang–Rhys factor is 14. That makes the band 0.46 eV wide at half its height in the cold, and 0.52 eV at 300 K. The two states' parabolas cross 0.35 eV up, which is the classical barrier to capture without light. Any error in HSE06's gap passes into these energies. Stiff modes rule the phonons' mean energy, so the Huang–Rhys factor is a lower bound. The hole is taken from its band's edge, though by this method it first traps itself in this crystal, by perhaps 0.27 eV, which would lower the zero-phonon line by as much. In our tests in GaN, this method's emission peaks were 0.15 to 0.9 eV too low.", "At a charge of −1 the extra electrons spread widely from each of the search's usual starting structures that settled in PBEsol, whose conduction band lies too low. So four distorted starting structures were relaxed again at a k-point where that band lies 0.12 eV higher. None gave a settled structure with those electrons localised in the gap. A DX centre isn't ruled out.", "The supercell's shape and volume were held, and the strain around this Cl reaches its images, so the formation energies may be too high or too low.", "At a charge of −1, where it isn't stable, the last carriers may be the band's own, which only so small a cell holds near the defect. Only the nearest neighbours are listed, so longer bonds may be left out. The host's Ni may turn high-spin beside a defect, which wasn't sought, so lower states may have been missed. In such a compound of Ni, HSE06's gap may be too wide as well as too narrow, and the levels' depths err with it. The edges' error also passes into the formation energies of charged states, and of those with a shallow or localised carrier."]}, "run_times": {"this_property": ["Our DFT code, r²SCAN single point (22 atoms, 32 k-points): 10 s on 4 vCPUs (Intel Xeon).", "Our DFT code, HSE06 single point (22 atoms, 32 k-points): 48 s on 16 vCPUs (Intel Xeon).", "Our DFT code, r²SCAN single point with band energies (22 atoms, 108 k-points, bands at 4 k-points): 24 s on 4 vCPUs (Intel Xeon).", "Our DFT code, r²SCAN DFPT Γ-point phonons, permittivity and Born charges with their ground state (22 atoms, 54 k-points, further k-points of its own for the field's response): 97 s on 16 vCPUs (Intel Xeon).", "pydefect, finite-size charge corrections, 12 runs: 2 to 3 s each on 4 vCPUs, summing to 30 s.", "Our DFT code, r²SCAN single point, 4 runs (88 atoms, 1 k-point): from 66 s (charged cell) to 2.5 min (spin-polarised) on 4 vCPUs (Intel Xeon), summing to 6.3 min.", "Its runs, timed or not, include those on the perfect crystal, and any on an element, but not those behind its hull of competing phases."]}}